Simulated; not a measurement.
{"formula": "CuAlS2", "space_group": "P-4m2", "property": "dielectric response", "method": {"name": "r²SCAN perturbation theory, at 0 K", "program": "dft"}, "notes": ["Our six compounds of Cu had electronic permittivities 15 to 38% too high.", "The indices and the reflectance, at normal incidence, hold well below the gap and above the vibrations, and the polarisability is by Clausius and Mossotti's relation. A single permittivity is a mean over directions, and the single index and the reflectance follow from the mean electronic permittivity. The principal indices are listed lowest first, and the birefringence is their spread.", "Tensors have x along a and y in the plane of a and b, and a Born tensor is that of the atom at its site's listed position, with a row for each direction of the field.", "The listed frequencies are harmonic, at Γ and transverse, with each degenerate set given once. Stability away from Γ wasn't calculated.", "The static permittivity is for a cell that keeps its shape, so it leaves out any part from a piezoelectric strain.", "The remaining notes are on the crystal's structure and ground state.", "r²SCAN puts Cu's and Ag's filled d levels too high, so such a compound's gap is typically 0.6 to 1.1 eV too narrow, and can close."], "caution": "Some of these results are doubtful; see the notes after them.", "structure": {"cell": {"a": 3.709, "c": 5.326}, "sites": [["Cu", "1a", 0, 0, 0], ["Al", "1c", 0.5, 0.5, 0.5], ["S", "2g", 0, 0.5, 0.2529]], "relaxed_in": "r²SCAN", "starting_structure": "a calculated one from the Open Quantum Materials Database"}, "values": {"static_permittivity": 8.01, "electronic_permittivity": 5.94, "ionic_permittivity": 2.07, "refractive_index": 2.44, "principal_refractive_indices": [2.411, 2.411, 2.488], "birefringence": 0.077, "reflectance_below_the_gap": 0.175, "electronic_polarisability_Å3_per_formula_unit": 10.9, "static_permittivity_tensor": [[8.18, 0, 0], [0, 8.18, 0], [0, 0, 7.67]], "electronic_permittivity_tensor": [[5.81, 0, 0], [0, 5.81, 0], [0, 0, 6.19]], "born_charges_e": [{"site": "Cu", "mean": 0.58, "tensor": [[0.59, 0, 0], [0, 0.59, 0], [0, 0, 0.58]]}, {"site": "Al", "mean": 2.69, "tensor": [[2.73, 0, 0], [0, 2.73, 0], [0, 0, 2.59]]}, {"site": "S", "mean": -1.63, "tensor": [[-2.21, 0, 0], [0, -1.11, 0], [0, 0, -1.58]]}], "infrared_active_frequencies_cm-1": [104, 178, 262, 420, 457], "permittivity_that_each_adds": [0.12, 0.06, 0.42, 1.03, 0.43], "other_optical_frequencies_cm-1": [342], "highest_polar_longitudinal_frequency_cm-1": 503}, "measured": ["Measured on AlCuS2 (I-42d): highest zone-centre phonon 446 cm⁻¹ (single crystal, 300 K, Raman scattering).", "Measured on CuAlS2 (chalcopyrite, I-42d): refractive index 2.4.", "Measured on AlCuS2 (I-42d): static permittivity 7.", "Measured on CuAlS2 (I-42d): static permittivity 7.78 (average over crystal directions)."], "ground_state": {"method": "r²SCAN", "program": "dft", "energy_above_hull_meV_per_atom": 13, "magnetic_order": "none"}, "notes_on_the_results": {"notes": ["The k-mesh may be coarse for the vibrations. It wasn't refined further, since a small error in their forces would change the static permittivity by under 4%.", "Of the 2.07 that the ions add to the mean permittivity, 1.03 comes from the vibration at 420 cm⁻¹ (kinetic energy 50% Al and 50% S), 0.43 from that at 457 cm⁻¹ (70% Al and 30% S) and 0.42 from that at 262 cm⁻¹ (79% S and 18% Cu). The lowest vibration that adds 0.1 or more is at 104 cm⁻¹ (41% Cu, 30% S and 29% Al), and adds 0.12. The polar vibrations' mean frequency, weighted by what each adds and taken over inverse squares, is 274 cm⁻¹.", "The lowest optical vibration's kinetic energy is 41% Cu, 30% S and 29% Al, and the highest one's 70% Al and 30% S.", "The remaining notes are on the crystal's structure and ground state.", "The crystal lies 13 meV per atom above another structure of this formula, a measured one (COD 9009930) in space group I-42d."], "on_the_method": {"known_error": "In our tests against measurements, in r²SCAN, electronic permittivities over 5, in transition metals' compounds, were typically 16% too high (12 crystals), and static ones under 20 in those compounds were 13% off (10, mostly measured at room temperature)."}}, "run_times": {"this_property": ["r²SCAN DFPT Γ-point phonons, permittivity and Born charges with their ground state (4 atoms, 192 k-points, further k-points of its own for the field's response): 41 s on 4 vCPUs (AMD EPYC)."]}}